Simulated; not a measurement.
{"formula": "Y8C3OSe4", "space_group": "R-3m", "property": "electron–phonon coupling and superconductivity", "method": {"name": "Harmonic phonons and their coupling to the electrons by linear response in r²SCAN, without spin–orbit coupling, and then the isotropic Eliashberg equations, with an assumed μ* of 0.13, the conventional value (arXiv:cond-mat/9604124), which we take at the phonons' root mean square energy", "program": "dft", "known_error": "In our tests on 39 superconductors it gave 0.3 to 5.5 times the measured transition temperature, and typically 1.3 times, on 20 its λ was typically 1.5 times the value inferred from experiment, and a few metals that hardly superconduct, or don't, got transitions of up to 12 K."}, "notes": ["The mesh of phonons stands for a supercell 13 Å wide. The electrons' smearing of 0.4 eV, with which the phonons were calculated, can hide a weak charge-density wave. For the sums over the Fermi surface, the phonons and their coupling were interpolated onto a much denser mesh.", "A transition temperature of zero means that none was found down to 0.1 K."], "caution": "Some of these results are doubtful; see the notes after them.", "structure": {"cell": {"a": 7.481, "c": 19.541}, "sites": [["Y", "6c", 0, 0, 0.2354], ["Y", "18h", 0.1632, 0.8368, 0.0988], ["C", "9d", 0.5, 0, 0.5], ["O", "3b", 0, 0, 0.5], ["Se", "3a", 0, 0, 0], ["Se", "9e", 0.5, 0, 0]], "relaxed_in": "r²SCAN", "starting_structure": "a calculated one from the Alexandria database"}, "values": {"electron_phonon_coupling_lambda": 0.32, "lambda_by_the_element_that_moves": {"Y": 0.14, "C": 0.08, "O": 0.03, "Se": 0.06}, "three_lowest_branches_share_of_lambda_percent": 7, "most_strongly_coupled_share_of_the_zone_that_gives_half_of_lambda_percent": 44, "superconducting_temperature_K": 0.0, "superconducting_temperature_at_other_mu_star_K": {"0.10": 0.21, "0.16": 0}, "superconducting_temperature_anisotropic_K": 0.0, "sommerfeld_coefficient_with_phonon_enhancement_mJ_per_K2_per_mol_of_formula_units": 13, "states_of_both_spins_at_fermi_level_per_eV_per_atom": 0.26, "plasma_energy_eV": 3.4, "root_mean_square_fermi_speed_1e6_m_per_s": 0.58, "coupling_weighted_logarithmic_mean_phonon_energy_meV": 25, "coupling_weighted_root_mean_square_phonon_energy_meV": 31, "lambda_times_mean_square_phonon_energy_meV2": 310, "phonon_energy_below_which_half_of_lambda_lies_meV": 23, "highest_phonon_energy_meV": 60}, "ground_state": {"method": "r²SCAN", "program": "dft", "energy_above_hull_meV_per_atom": 23, "magnetic_order": "none"}, "notes_on_the_results": {"notes": ["With an eighth of the points on the mesh for the Fermi surface, λ comes out within 1%. The full mesh's density of states is within 3% of the converged one. The phonons' own mesh wasn't refined. The phonons were calculated directly at none of the wavevectors that would double the primitive cell, so an instability there could be missed."]}, "run_times": {"this_property": ["r²SCAN single point (16 atoms, 3×3×3 k-mesh): 11 s on 4 vCPUs (Intel Xeon).", "r²SCAN single point (16 atoms, 7×7×7 k-mesh): 21 s on 16 vCPUs (Intel Xeon).", "r²SCAN relaxation (16 atoms, 5×5×5 k-mesh, 3 steps): 10 s on 16 vCPUs (Intel Xeon).", "r²SCAN DFPT electron–phonon coupling with its ground state, Boltzmann resistivity and Eliashberg equations (16 atoms, 243 k-points, 9-point q-mesh, 4,608-point fine k- and q-mesh): 1.9 h on 60 vCPUs (AMD EPYC).", "Together these used 114 vCPU-hours."]}}